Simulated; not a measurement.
{"formula": "Ag3TeSe2", "space_group": "C2/m", "property": "Bader charges", "method": {"name": "r²SCAN+rVV10, with Bader's analysis of the density", "program": "our DFT code", "known_error": "In our tests on over 100 crystals, our DFT code's and VASP's mean charges of an element differed by 0.01 e in the median, and by about 0.3 e at most, in perchlorates, where our DFT code's match a calculation with all the electrons."}, "notes": ["A Bader charge is not an oxidation state: in a salt it's usually smaller, and in an alloy it also counts how the atoms share the space.", "Our own script averages the atoms' charges, and gives any maximum of the density on a bond between two like atoms of a non-metal or metalloid to those atoms.", "Electrons between the atoms, as in an electride, count as an atom's unless the density has a maximum there.", "The values leave out spin–orbit coupling."], "structure": {"cell": {"a": 23.301, "b": 4.405, "c": 5.71, "beta": 92.88}, "sites": [["Ag", "4i", 0.0621, 0, 0.4486], ["Ag", "4i", 0.2615, 0, 0.6912], ["Ag", "4i", 0.4263, 0, 0.2135], ["Te", "4i", 0.1496, 0, 0.8325], ["Se", "4i", 0.1788, 0, 0.2823], ["Se", "4i", 0.4619, 0, 0.7646]], "relaxed_in": "r²SCAN+rVV10", "starting_structure": "a calculated one from the Alexandria database"}, "values": {"mean_charges_e": {"Ag": 0.26, "Te": 0.06, "Se": -0.43}, "mean_basin_volumes_Å3": {"Ag": 20.8, "Te": 31.2, "Se": 26.3}}, "ground_state": {"method": "r²SCAN+rVV10", "program": "our DFT code", "energy_above_hull_meV_per_atom": 101, "magnetic_order": "none"}, "notes_on_the_results": {"notes": ["The remaining notes are on the crystal's structure and ground state.", "Another structure of this formula, one from Alexandria in space group P2_1/m, lies 33 meV per atom below the crystal."]}, "run_times": {"this_property": ["Our DFT code, r²SCAN+rVV10 single point with Bader charges (12 atoms, 405 k-points): 46 s on 16 vCPUs (Intel Xeon)."]}}